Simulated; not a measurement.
{"formula": "Na2Ti2Sb2O", "space_group": "I4/mmm", "property": "a calculation that gave no result", "of": {"calculation": "magnetocrystalline anisotropy", "settings": {"functional": "r2SCAN", "self-consistent": false}}, "method": {"name": "magnetocrystalline anisotropy, for the crystal as relaxed in r²SCAN", "program": "dft"}, "notes": ["The remaining notes are on the crystal's structure and ground state.", "r²SCAN can give a metal moments that are too large, or that the real one lacks, and can choose the wrong order."], "caution": "The crystal's structure or ground state is in some doubt; see the notes after the results.", "structure": {"cell": {"a": 4.168, "c": 16.51}, "sites": [["Na", "4e", 0, 0, 0.181], ["Ti", "4c", 0, 0.5, 0], ["Sb", "4e", 0, 0, 0.3788], ["O", "2a", 0, 0, 0]], "relaxed_in": "r²SCAN", "starting_structure": "a measured one from the Crystallography Open Database"}, "ground_state": {"method": "r²SCAN", "program": "dft", "energy_above_hull_meV_per_atom": 0, "magnetic_order": "antiferromagnetic"}, "notes_on_the_results": {"notes": ["The anisotropy is not settled, since the spins' response to spin–orbit coupling could not be solved.", "The remaining notes are on the crystal's structure and ground state.", "In its magnetic order, a distortion shifts atoms by up to 0.03 Å, which is averaged out in the structure that is given.", "The ground state's bands, in r²SCAN, touch or overlap only slightly, and that functional can close a real gap."]}, "run_times": {"this_calculation": ["r²SCAN single point with force-theorem magnetic anisotropy, stopped by an error (28 atoms, 75 k-points, spin-polarised): 2.6 min on 16 vCPUs (AMD EPYC)."]}}